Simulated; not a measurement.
{"formula": "YOF", "space_group": "P4/nmm", "property": "phonon spectrum", "method": {"name": "harmonic phonons by finite displacements in r²SCAN", "program": "The DFT code for the forces and phonopy 4.13 for the interpolation, with our own scripts for the force constants and sums", "known_error": "In our tests of r²SCAN on insulators without moments, the highest optical frequency at Γ, without any longitudinal shift, was typically 1.3% from the measured one (91 crystals) and the entropy at 298 K 1.2% (62), with nine in ten within about 6 and 4%, but one soft polar mode was 30% too low."}, "notes": ["The force constants are from frozen waves at 10 distinct wavevectors, on a superlattice that is at least 15 Å across.", "The LO–TO splitting is from Born charges and ε∞ found by perturbation theory with r²SCAN.", "The optical frequencies at Γ are without the shift of the longitudinal modes.", "The sums over the modes are given whether or not the crystal survives to each temperature, and leave out anharmonicity and thermal expansion.", "An instability between the calculated wavevectors could be missed, as could a weak one to a uniform strain.", "The Debye temperature is that of a Debye spectrum with the same mean frequency, and can lie far from the usual one, which rests on the sound waves.", "The dispersion's lines are in the reciprocal axes of the conventional cell, and run from Γ up to the wave that doubles the primitive cell. A point with * is interpolated, which is least sure for the lowest branches, and can make a real mode imaginary. At ζ = 0 the longitudinal modes have their shift for that direction.", "The remaining notes are on the crystal's structure and ground state.", "A real form can lie above another if it is made at high pressure or temperature. DFT can also misrank two forms, as r²SCAN puts rutile above anatase, and hcp Co above bcc.", "The gap in r²SCAN is typically 20 to 30% too narrow, by our tests."], "structure": {"origin_choice": 2, "cell": {"a": 3.833, "c": 5.45}, "sites": [["Y", "2c", 0.25, 0.25, 0.2113], ["O", "2a", 0.75, 0.25, 0], ["F", "2b", 0.75, 0.25, 0.5]], "relaxed_in": "r²SCAN", "starting_structure": "a calculated one from the Materials Project"}, "values": {"has_imaginary_modes": false, "highest_frequency_cm-1": 624, "optical_frequencies_at_gamma_cm-1": [136, 136, 160, 162, 162, 266, 291, 306, 306, 359, 359, 423, 539, 539, 548], "highest_longitudinal_frequency_at_gamma_cm-1": 607, "frequencies_at_zone_boundary_cm-1": {"M": [58, 58, 135, 135, 180, 180, 235, 235, 301, 301, 311, 311, 326, 326, 418, 418, 624, 624], "Z": [63, 63, 109, 109, 168, 168, 170, 233, 285, 296, 296, 366, 366, 375, 431, 540, 540, 607], "A": [81, 81, 182, 182, 202, 202, 250, 250, 307, 307, 307, 307, 334, 334, 383, 383, 622, 622], "X": [128, 128, 137, 137, 225, 225, 237, 237, 245, 245, 276, 276, 453, 453, 461, 461, 565, 565], "R": [129, 129, 136, 136, 226, 226, 234, 234, 272, 272, 320, 320, 437, 437, 463, 463, 550, 550]}, "dispersion_cm-1": {"(ζ, 0, 0)": {"ζ = 0": [0, 0, 0, 136, 160, 162, 162, 174, 266, 291, 306, 306, 359, 423, 539, 539, 548, 607], "ζ = 1/8*": [28, 51, 67, 146, 160, 166, 176, 182, 265, 283, 301, 305, 367, 424, 525, 534, 557, 604], "ζ = 1/4*": [63, 93, 120, 154, 172, 182, 205, 206, 263, 265, 287, 300, 391, 427, 502, 519, 561, 593], "ζ = 3/8*": [99, 122, 141, 146, 201, 204, 229, 240, 253, 253, 266, 291, 425, 436, 476, 494, 561, 578], "ζ = 1/2": [128, 128, 137, 137, 225, 225, 237, 237, 245, 245, 276, 276, 453, 453, 461, 461, 565, 565]}, "(ζ, ζ, 0)": {"ζ = 0": [0, 0, 0, 136, 160, 162, 162, 174, 266, 291, 306, 306, 359, 423, 539, 539, 548, 607], "ζ = 1/8*": [39, 40, 112, 128, 164, 172, 185, 214, 264, 276, 289, 311, 354, 423, 517, 520, 566, 610], "ζ = 1/4": [82, 83, 111, 171, 195, 198, 220, 249, 250, 253, 280, 320, 333, 424, 452, 481, 591, 614], "ζ = 3/8*": [77, 119, 124, 140, 177, 196, 224, 239, 277, 282, 316, 319, 325, 363, 421, 438, 615, 620], "ζ = 1/2": [58, 58, 135, 135, 180, 180, 235, 235, 301, 301, 311, 311, 326, 326, 418, 418, 624, 624]}, "(0, 0, ζ)": {"ζ = 0": [0, 0, 0, 136, 136, 160, 162, 162, 291, 306, 306, 359, 359, 423, 426, 539, 539, 607], "ζ = 1/8*": [22, 22, 54, 133, 133, 163, 163, 179, 287, 305, 305, 360, 360, 418, 426, 539, 539, 607], "ζ = 1/4*": [41, 41, 104, 125, 125, 164, 164, 221, 272, 301, 301, 362, 362, 405, 427, 540, 540, 607], "ζ = 3/8*": [56, 56, 115, 115, 148, 166, 166, 250, 264, 297, 297, 365, 365, 387, 430, 540, 540, 607], "ζ = 1/2": [63, 63, 109, 109, 168, 168, 170, 233, 285, 296, 296, 366, 366, 375, 431, 540, 540, 607]}}, "density_of_states": {"bin_width_cm-1": 40, "percent_of_modes": [0, 2, 7, 12, 10, 9, 12, 13, 5, 4, 7, 4, 3, 3, 6, 4]}, "mean_frequency_cm-1": 298, "mean_frequency_by_element_cm-1": {"Y": 195, "O": 449, "F": 251}, "debye_temperature_of_the_mean_frequency_K": 572, "widest_gap_cm-1": 0, "zero_point_energy_meV_per_atom": 55.5, "vibrational_free_energy_meV_per_atom": {"50 K": 55, "100 K": 54, "200 K": 44, "298 K": 25, "600 K": -69, "1000 K": -252}, "vibrational_entropy_J_per_K_mol_atoms": {"50 K": 1.1, "100 K": 5.0, "200 K": 14.2, "298 K": 21.7, "600 K": 37.4, "1000 K": 49.8}, "isochoric_heat_capacity_J_per_K_mol_atoms": {"50 K": 2.9, "100 K": 9.1, "200 K": 17.1, "298 K": 20.6, "600 K": 23.7, "1000 K": 24.5}, "isochoric_specific_heat_at_298_K_J_per_g_K": 0.499, "mean_on_site_force_constant_N_per_m": {"Y": 242, "O": 205, "F": 80}, "rms_displacement_along_one_axis_at_298_K_Å": {"Y": 0.066, "O": 0.075, "F": 0.107}, "rms_displacement_along_one_axis_at_0_K_Å": {"Y": 0.035, "O": 0.053, "F": 0.065}, "rms_displacement_by_axis_at_298_K_Å": {"Y": {"c": 0.065, "perpendicular to c": 0.066}, "O": {"c": 0.083, "perpendicular to c": 0.07}, "F": {"c": 0.089, "perpendicular to c": 0.115}}}, "ground_state": {"method": "r²SCAN", "program": "dft", "energy_above_hull_meV_per_atom": 17, "magnetic_order": "none"}, "notes_on_the_results": {"notes": ["The zone's boundary is listed only where a wave doubles the cell. The softest mode there has 96% of its kinetic energy on F, and moves the atoms mostly perpendicular to c. F moves furthest.", "The spectrum has no gap wider than 6 cm⁻¹.", "The remaining notes are on the crystal's structure and ground state.", "The crystal lies 17 meV per atom above another structure of this formula, a measured one (COD 2106385) in space group R-3m."]}, "run_times": {"this_property": ["r²SCAN single point, 19 runs: from 6 s (6 atoms, 256 k-points) to 20 s (12 atoms, 128 k-points) on 4 vCPUs (AMD EPYC), summing to 4.8 min.", "r²SCAN single point, 17 runs (24 atoms, 64 k-points): 10 to 15 s each on 16 vCPUs (AMD EPYC), summing to 3.8 min.", "r²SCAN DFPT permittivity and Born charges with their ground state (6 atoms, 108 k-points, further k-points of its own for the field's response): 9 s on 4 vCPUs (AMD EPYC).", "phonopy, phonon spectrum and thermal properties from given force constants (6 atoms): 2 s on 4 vCPUs (Intel Xeon).", "phonopy, phonon density of states from given force constants (6 atoms): 2 s on 4 vCPUs (Intel Xeon).", "phonopy, phonon dispersion from given force constants (6 atoms): 1 s on 4 vCPUs (Intel Xeon).", "Together these used 81 vCPU-minutes."]}}